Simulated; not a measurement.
{"formula": "LiCeSn2", "space_group": "Cmcm", "property": "relaxed structure and formation energy", "method": {"name": "r²SCAN", "program": "dft", "known_error": "On alloys and other crystals with few anions or none in our tests, it missed measured formation enthalpies by 0.05 eV per atom and volumes by 1.5% on average."}, "notes": ["A learned potential took the relaxation's first steps, and DFT finished it. No distortion of lower symmetry was looked for, except any that an order of spins or orbitals brings, so the crystal may be unstable against one.", "The values with spin–orbit coupling rest on a further run, with no atom moved and the spins started along c. All the others leave it out.", "The hull is built from a list of measured and predicted phases of these elements, in the same method. Most of those were relaxed by a learned potential and then loosely by DFT, which in a few left the potential's cell as it was.", "The states at the Fermi level are averaged over about 0.1 eV.", "A label such as Sn1 counts that element's sites, in the structure's order.", "The formation energy is relative to bcc Li, fcc Ce and grey Sn.", "A real form can lie above another if it is made at high pressure or temperature. DFT can also misrank two forms, as r²SCAN puts rutile above anatase, and hcp Co above bcc.", "r²SCAN leaves the 4f electron of trivalent Ce at the Fermi level, which can make an insulator a metal. A partly filled 4f shell has several states in r²SCAN, and a calculation can end in one that is up to 0.1 eV per atom above the lowest. r²SCAN puts grey tin, the reference for Sn, about 0.1 eV per atom too far below white tin, the metal (against the real difference in Mehl et al., arXiv:2010.07168). So a metal's formation energy can be about 0.1 eV too high for each Sn atom, as our fit to measured intermetallics also finds, with a wide scatter. That changes its energy above the hull only where elemental Sn is a competing phase.", "r²SCAN can give a metal moments that are too large, or that the real one lacks, and can choose the wrong order.", "The moment on Ce is the spin alone, without the orbital moment, which opposes the spin and is usually larger."], "caution": "Some of these results are doubtful; see the notes after them.", "values": {"formation_energy_eV_per_atom": -0.636, "energy_above_hull_meV_per_atom": 6, "cohesive_energy_eV_per_atom": 3.65, "band_gap_eV": 0.0, "states_at_fermi_level_per_eV_per_atom": 0.38, "unenhanced_sommerfeld_coefficient_mJ_per_K2_per_mol_of_atoms": 0.9, "density_g_per_cm3": 6.44, "volume_Å3_per_atom": 24.78, "magnetic_order": "antiferromagnetic", "kind_of_order_is_decided_in_this_method": false, "net_moment_μB_per_formula_unit": 0.0, "formation_energy_with_spin_orbit_eV_per_atom": -0.637, "band_gap_with_spin_orbit_eV": 0.0, "states_at_fermi_level_with_spin_orbit_per_eV_per_atom": 0.39, "dimensions_of_bonding": 3, "is_polar": false, "nearest_neighbours_Å": {"Li–Sn": 2.53, "Ce–Sn": 3.45}, "neighbours": {"Li": "5 Sn (1 at 2.53 and 4 at 2.68 Å) and 4 Ce at 3.48 Å", "Ce": "10 Sn (4 at 3.45, 4 at 3.55 and 2 at 3.67 Å) and 4 Li at 3.48 Å", "Sn1": "1 Li at 2.53 Å, 2 Sn at 2.81 Å and 6 Ce (4 at 3.45 and 2 at 3.67 Å)", "Sn2": "4 Li at 2.68 Å, 4 Sn at 3.22 Å and 4 Ce at 3.55 Å [distorted cuboctahedron]"}, "lowest_mixture_of_other_formulas": [{"formula": "Ce3Sn7", "space_group": "Cmmm", "share_of_atoms": 0.438, "formation_energy_eV_per_atom": -0.627, "structure_is_from": "the Materials Project"}, {"formula": "Li4Ce3Sn4", "space_group": "Immm", "share_of_atoms": 0.435, "formation_energy_eV_per_atom": -0.7, "structure_is_from": "OQMD"}, {"formula": "Li13Sn5", "space_group": "P-3m1", "share_of_atoms": 0.127, "formation_energy_eV_per_atom": -0.439, "structure_is_from": "the Materials Project"}], "energy_above_that_mixture_meV_per_atom": -1}, "measured": ["Measured: volume 22.71 Å³/atom (diffraction)."], "structure": {"cell": {"a": 4.559, "b": 19.09, "c": 4.555}, "sites": [["Li", "4c", 0, 0.176, 0.25], ["Ce", "4c", 0, 0.3927, 0.25], ["Sn", "4c", 0, 0.0433, 0.25], ["Sn", "4c", 0, 0.7502, 0.25]], "relaxed_in": "r²SCAN", "before_relaxation": {"source": "a calculated one from the Materials Project", "space_group": "Cmcm", "cell": {"a": 4.533, "b": 18.99, "c": 4.581}, "sites": [["Li", "4c", 0, 0.1766, 0.25], ["Ce", "4c", 0, 0.3937, 0.25], ["Sn", "4c", 0, 0.0442, 0.25], ["Sn", "4c", 0, 0.7504, 0.25]]}}, "notes_on_the_results": {"notes": ["The crystal lies 6 meV per atom above another structure of this formula, one built by analogy with a form of LiCeGe₂, in space group Pnma. That structure has a formation energy of −0.643 eV per atom and 26.2 Å³ per atom, and is listed with 16 atoms in its primitive cell. On its own mesh of k-points, that structure's gap is zero in r²SCAN.", "The relaxed crystal is itself among the listed phases, one from the Materials Project, and the Materials Project or the COD lists a sample in its space group.", "The magnetic order is undecided, since the lowest states are too close to rank with confidence."]}, "run_times": {"relaxation_and_ground_state": ["r²SCAN single point, 6 runs (8 atoms): from 29 s (280 k-points, light settings) to 97 s (280 k-points, spin-polarised, light settings) on 4 vCPUs (AMD EPYC), summing to 5.2 min.", "r²SCAN single point, 9 runs (spin-polarised): from 29 s (16 atoms, 140 k-points, light settings) to 1.9 min (16 atoms, 144 k-points, light settings) on 16 vCPUs (AMD EPYC), summing to 8.4 min.", "r²SCAN single point (32 atoms, 72 k-points, spin-polarised, light settings): 18 min on 32 vCPUs (AMD EPYC).", "r²SCAN relaxation, 2 runs (8 atoms, spin-polarised): 78 s (216 k-points, 6 steps) and 1.8 min (448 k-points, 5 steps) on 16 vCPUs (AMD EPYC).", "r²SCAN single point, with its SCF unconverged, 2 runs (32 atoms, 192 k-points, spin-polarised): 65 min to 2.3 h each on 16 vCPUs (AMD EPYC).", "r²SCAN single point, out of memory (32 atoms, 192 k-points, spin-polarised): 6 s on 32 vCPUs (AMD EPYC).", "r²SCAN single point with band energies (16 atoms, 384 k-points, bands at 138 k-points, spin-polarised): 2.0 min on 16 vCPUs (AMD EPYC).", "r²SCAN single point with density of states (16 atoms, 50 k-points, 400-point k-mesh for the density of states, spin-polarised): 43 s on 16 vCPUs (AMD EPYC).", "r²SCAN+SOC single point with density of states (16 atoms, 50 k-points, 400-point k-mesh for the density of states): 12 min on 16 vCPUs (AMD EPYC).", "Together these used 72 vCPU-hours."]}}